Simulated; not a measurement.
{"formula": "Ce4SbTe3", "space_group": "I4/mmm", "property": "band gap", "method": {"name": "HSE06, without phonons or spin–orbit coupling", "program": "dft", "known_error": "In our tests HSE06 left no gap in two magnets that are measured to have one of about 1 eV or more."}, "notes": ["The calculation keeps the crystal's symmetry, so it could miss a gap that needs orbitals or charges to order, or atoms to pair.", "The remaining notes are on the crystal's structure and ground state.", "r²SCAN leaves the 4f electron of trivalent Ce at the Fermi level, which can make an insulator a metal. A partly filled 4f shell has several states in r²SCAN, and a calculation can end in one that is up to 0.1 eV per atom above the lowest.", "r²SCAN+rVV10 can give a metal moments that are too large, or that the real one lacks, and can choose the wrong order."], "caution": "The crystal's structure or ground state is in some doubt; see the notes after the results.", "values": {"band_gap_eV": 0.0}, "structure": {"cell": {"a": 6.418, "c": 12.854}, "sites": [["Ce", "4c", 0, 0.5, 0], ["Ce", "4e", 0, 0, 0.2473], ["Sb", "2a", 0, 0, 0], ["Te", "2b", 0, 0, 0.5], ["Te", "4d", 0, 0.5, 0.25]], "relaxed_in": "r²SCAN+rVV10", "starting_structure": "a calculated one from the Open Quantum Materials Database"}, "ground_state": {"method": "r²SCAN+rVV10", "program": "dft", "energy_above_hull_meV_per_atom": 0, "band_gap_eV": 0.0, "band_gap_with_spin_orbit_eV": 0.0, "magnetic_order": "ferromagnetic", "kind_of_order_is_decided_in_this_method": false}, "notes_on_the_results": {"notes": ["Neither spin has a gap at the Fermi level in HSE06.", "The remaining notes are on the crystal's structure and ground state.", "The magnetic order is undecided, since the runs disagree on how the lowest states rank.", "The magnetic order is in doubt, since the runs that ranked the orders may have filled the orbitals differently.", "Spin–orbit coupling takes the ground state's density of states at the Fermi level from 0.90 to 0.53 per eV per atom. So large a change may come from a sharp peak, and is then unreliable."]}, "run_times": {"this_property": ["HSE06 single point with band energies (8 atoms, 75 k-points, bands at 7 k-points, spin-polarised): 11 min on 16 vCPUs (Intel Xeon).", "HSE06 single point with band energies (8 atoms, 75 k-points, bands at 7 k-points, spin-polarised): 6.1 min on 32 vCPUs (Intel Xeon).", "PBEsol+U single point, 2 runs (8 atoms, 16 k-points, spin-polarised): 11 to 24 s each on 4 vCPUs.", "PBEsol+U search for the lowest filling of the orbitals (8 atoms, 16 k-points, spin-polarised, light settings): 47 s on 4 vCPUs (Intel Xeon 6975P-C).", "Together these used 6.3 vCPU-hours."]}}